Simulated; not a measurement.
{"formula": "ZnInGaTeSe3", "space_group": "P1", "property": "lattice thermal conductivity", "of": {"temperature_K": 600}, "method": {"name": "the phonons' Boltzmann equation with three-phonon, four-phonon and isotope scattering, and wave-like tunnelling between branches, on forces from r²SCAN+rVV10", "program": "The DFT code, phono3py 4.13 and FourPhonon 1.3, with our own scripts for the force constants", "known_error": "In our test of r²SCAN near 300 K on 44 crystals that are bonded in three dimensions, it lay typically 13% above single crystals' measured values and 50% above polycrystals', and one in ten was off by a factor of 2."}, "notes": ["In and Ga are ordered here on sites with like surroundings, over which a real sample may mix them at random. The conductivity is the ordered model's. Scattering by disorder is left out, so the disordered alloy's may be several times lower, above all where it mixes unlike masses.", "The conductivity is a mean over directions, for the perfect lattice as it is at 0 K, whether or not that survives to this temperature.", "The force constants were fitted to the forces in 296 randomly displaced supercells, with Born charges found by perturbation theory with r²SCAN.", "The strongest bonds set the cubic forces' share, which says little of a loosely held atom.", "The carriers' medians are weighted by the heat that each mode carries, and that of the free path needn't be the product of the other two. These medians follow whichever modes still carry the heat, so more scattering can raise them.", "Branches are counted from the lowest at each wavevector.", "The phonons' mesh has 1,859 wavevectors, and a listed mode's share of the heat is that of all its equivalent wavevectors together. The modes nearest Γ also stand for the longer waves that the mesh misses, so their shares, and those of the lowest frequencies, depend on the mesh. The four-phonon rates are sampled at random, so the lifetime and share of a mode that is scattered mostly that way can be far off.", "Tunnelling between branches is in the conductivity, and is left out of the shares of the heat and of the medians.", "An element's sites are numbered in the order in which the structure lists them.", "Wavevectors q are in the reciprocal axes of the conventional cell.", "The values leave out spin–orbit coupling.", "The remaining notes are on the crystal's structure and ground state.", "The gap in r²SCAN+rVV10 is typically 20 to 30% too narrow, by our tests.", "With spin–orbit coupling a gap in r²SCAN+rVV10 is usually too narrow, so it needn't be nearer the real one than the gap without."], "structure": {"cell": {"a": 5.818, "b": 5.825, "c": 6.868, "alpha": 113.88, "beta": 113.8, "gamma": 91.31}, "sites": [["Zn", "1a", 0, 0, 0], ["In", "1a", 0.4862, 0.5177, 0.0031], ["Ga", "1a", 0.2585, 0.7765, 0.5142], ["Te", "1a", 0.8811, 0.3746, 0.2923], ["Se", "1a", 0.0983, 0.1192, 0.7326], ["Se", "1a", 0.3786, 0.9176, 0.2747], ["Se", "1a", 0.6223, 0.636, 0.7316]], "relaxed_in": "r²SCAN+rVV10", "starting_structure": "a calculated one from the Open Quantum Materials Database"}, "values": {"conductivity_W_per_m_K": 2.6, "conductivity_by_axis_W_per_m_K": {"a": 2.3, "b": 2.4, "c": 3.0}, "principal_conductivities_W_per_m_K": [2.3, 2.4, 3.1], "isotopically_pure_conductivity_W_per_m_K": 2.6, "conductivity_in_100_nm_grains_W_per_m_K": 1.7, "conductivity_by_axis_within_one_100_nm_grain_W_per_m_K": {"a": 1.5, "b": 1.5, "c": 1.9}, "frequency_below_which_heat_is_carried_in_100_nm_grains_cm-1": {"50%": 39, "90%": 71}, "percent_of_heat_by_the_lowest_three_branches_in_100_nm_grains": 83, "lattice_thermal_diffusivity_mm2_per_s": 1.7, "isochoric_heat_capacity_MJ_per_m3_K": 1.51, "heat_carriers": {"median_free_path_nm": 43, "median_speed_km_per_s": 1.9, "median_lifetime_ps": 20, "percent_of_heat_capacity_that_carries_half_the_heat": 0.95}, "frequency_below_which_heat_is_carried_cm-1": {"50%": 33, "90%": 61}, "percent_of_heat_by_frequency_cm-1": {"0 to 10": 7, "10 to 20": 18, "20 to 30": 19, "30 to 40": 21, "40 to 50": 18, "50 to 60": 7, "60 to 70": 4, "70 to 80": 3, "over 80": 4}, "percent_of_heat_by_branch": {"1": 35, "2": 29, "3": 26, "4": 2, "5": 2, "6": 2, "7 to 21": 5}, "modes_that_carry_the_most_heat": [{"branch": 1, "at": "q = (0, 1/13, 0)", "equivalent_wavevectors": 2, "frequency_cm-1": 9, "speed_km_per_s": 2.6, "lifetime_ps": 180, "percent_of_heat": 2.0}, {"branch": 1, "at": "q = (1/13, 0, 0)", "equivalent_wavevectors": 2, "frequency_cm-1": 8, "speed_km_per_s": 2.5, "lifetime_ps": 170, "percent_of_heat": 1.8}, {"branch": 3, "at": "q = (0, 1/13, 0)", "equivalent_wavevectors": 2, "frequency_cm-1": 17, "speed_km_per_s": 3.4, "lifetime_ps": 74, "percent_of_heat": 1.5}, {"branch": 3, "at": "q = (1/13, 0, 0)", "equivalent_wavevectors": 2, "frequency_cm-1": 17, "speed_km_per_s": 3.4, "lifetime_ps": 73, "percent_of_heat": 1.4}, {"branch": 3, "at": "q = (0, 0, 1/11)", "equivalent_wavevectors": 2, "frequency_cm-1": 18, "speed_km_per_s": 3.4, "lifetime_ps": 68, "percent_of_heat": 1.3}, {"branch": 1, "at": "q = (1/13, 0, −1/11)", "equivalent_wavevectors": 2, "frequency_cm-1": 8, "speed_km_per_s": 1.9, "lifetime_ps": 190, "percent_of_heat": 1.2}, {"branch": 3, "at": "q = (1/13, 0, −1/11)", "equivalent_wavevectors": 2, "frequency_cm-1": 21, "speed_km_per_s": 3.8, "lifetime_ps": 45, "percent_of_heat": 1.1}, {"branch": 3, "at": "q = (0, 1/13, −1/11)", "equivalent_wavevectors": 2, "frequency_cm-1": 21, "speed_km_per_s": 3.8, "lifetime_ps": 43, "percent_of_heat": 1.1}], "heat_capacity_weighted_anharmonic_linewidth_percent_of_frequency": 2.4, "cubic_forces_at_classical_thermal_displacements_percent_of_harmonic": 27, "four_phonon_percent_of_heat_carrying_phonons_scattering": 16, "tunnelling_percent_of_conductivity": 4}, "ground_state": {"method": "r²SCAN+rVV10", "program": "dft", "energy_above_hull_meV_per_atom": 19, "magnetic_order": "none"}, "notes_on_the_results": {"notes": ["The direction of the lowest principal value lies 14° from a.", "The conductivity would be 20% higher without four-phonon scattering, and unchanged in the relaxation-time approximation.", "Our own correction for the longest sound waves, which phono3py's mesh samples poorly, gives 10% of the conductivity.", "The grains' walls are taken to scatter every phonon. The conductivity in grains includes 0.10 W/(m K) of tunnelling, which was calculated again with the walls' scattering added to the modes' widths. The values by axis within one grain include tunnelling.", "Tunnelling isn't calculated again for the mean values without four-phonon scattering and with one isotope of each element, but is held at 0.10 W/(m K).", "By the fitted force constants, the lowest optical mode at Γ is 64 cm⁻¹, with 32% of its kinetic energy on Te, 28% on Se (16% on Se2), 23% on In and 10% on Zn; and the lowest mode of the waves that double the cell, at q = (1/2, 0, 1/2), is 37 cm⁻¹, with 32% of its kinetic energy on Se (15% on Se3 and 11% on Se1), 24% on Te, 21% on In and 15% on Ga. Under 40 cm⁻¹ the fit can be off by tens of cm⁻¹, and can hide a weak instability. A mode can be low because its atoms are heavy, so these shares needn't show which atom is held most loosely.", "A separate calculation of its harmonic spectrum, by frozen waves, found no imaginary mode at its own wavevectors."]}, "run_times": {"this_property": ["Drawing of randomly displaced supercells: 2 s on 4 vCPUs (AMD EPYC).", "r²SCAN+rVV10 single point, 208 runs: from 7 s (28 atoms, 9 k-points) to 19 s (35 atoms, 16 k-points) on 16 vCPUs (AMD EPYC), summing to 39 min.", "r²SCAN+rVV10 single point, 92 runs: from 16 s (21 atoms, 9 k-points) to 31 s (28 atoms, 2×2×2 k-mesh) on 4 vCPUs (AMD EPYC), summing to 34 min.", "r²SCAN DFPT permittivity and Born charges with their ground state (7 atoms, 96 k-points, 294-point k-mesh for the density and further k-points of its own for the field's response): 1.9 min on 16 vCPUs (AMD EPYC).", "phono3py and FourPhonon, phonon Boltzmann transport with three-phonon scattering and randomly sampled four-phonon processes, after a fit of force constants to given forces (7 atoms, 1,859 three-phonon q-points): 11 min on 16 vCPUs (Intel Xeon).", "Together these used 16 vCPU-hours."]}}